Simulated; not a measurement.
{"formula": "Sr4MgSi2N6", "space_group": "Fddd", "property": "Seebeck coefficient against doping and temperature", "of": {"carriers": "holes"}, "method": {"name": "Boltzmann equation at a constant relaxation time, on HSE06's bands with spin–orbit coupling, as our own script fitted them to its levels and r²SCAN's", "program": "The DFT code and BoltzTraP2 26.3.1", "known_error": "In our only tests with gaps over 1 eV in r²SCAN, on three oxides and TiCoSb, whose gaps reach 2.2 eV, it fell short of all 14 measured coefficients, typically by a third. Our checks add no k-points between the lines that a note describes, so a value can occasionally be off by several times what they show, above all where many bands cross near an edge, as in a supercell."}, "notes": ["Each mass is that of one parabolic band with as many holes and the same conductivity or Seebeck coefficient.", "While one sign of carrier conducts, the coefficient depends on how the relaxation time changes with energy, and not on its length. The second set of values has scattering in proportion to the density of states, which in doped crystals missed measurements by more, nearly always falling short, and sometimes had the wrong sign.", "Doping only moves the Fermi level in the static crystal's bands, which is crude at 10²¹ per cm³. Phonon drag and polarons are left out, and whether the crystal can be so doped or so heated isn't calculated.", "The remaining notes are on the crystal's structure and ground state.", "The gap in r²SCAN is typically 20 to 30% too narrow, by our tests."], "caution": "Some of these results are doubtful; see the notes after them.", "values": {"net_doping_per_cm3": [1e+18, 1e+19, 1e+20, 1e+21], "seebeck_coefficient_microvolt_per_K": {"300 K": [676, 477, 279, 82], "600 K": [732, 534, 335, 141], "900 K": [771, 573, 374, 180]}, "seebeck_coefficient_with_scattering_by_density_of_states_microvolt_per_K": {"300 K": [675, 477, 280, 79], "600 K": [717, 518, 319, 112], "900 K": [743, 545, 346, 144]}, "seebeck_coefficient_by_axis_microvolt_per_K": {"a": {"300 K": [676, 477, 279, 78], "600 K": [725, 527, 328, 130], "900 K": [761, 562, 364, 168]}, "b": {"300 K": [669, 471, 279, 173], "600 K": [839, 640, 445, 258], "900 K": [868, 670, 471, 266]}, "c": {"300 K": [674, 476, 278, 111], "600 K": [761, 563, 366, 179], "900 K": [801, 603, 405, 209]}}, "conductivity_over_relaxation_time_1e18_per_ohm_m_s": {"300 K": [0.017, 0.17, 1.7, 15], "600 K": [0.015, 0.15, 1.5, 13], "900 K": [0.013, 0.12, 1.2, 11]}, "conductivity_over_relaxation_time_by_axis_1e18_per_ohm_m_s": {"a": {"300 K": [0.046, 0.46, 4.6, 41], "600 K": [0.039, 0.39, 3.9, 34], "900 K": [0.032, 0.32, 3.1, 28]}, "b": {"300 K": [0.0012, 0.012, 0.11, 1.0], "600 K": [0.0016, 0.016, 0.16, 2.0], "900 K": [0.0022, 0.022, 0.22, 2.6]}, "c": {"300 K": [0.0038, 0.038, 0.37, 3.3], "600 K": [0.0036, 0.036, 0.36, 3.7], "900 K": [0.0036, 0.036, 0.36, 3.6]}}, "fermi_level_below_the_valence_band_top_eV": {"300 K": [-0.15, -0.09, -0.03, 0.07], "600 K": [-0.34, -0.22, -0.1, 0.05], "900 K": [-0.55, -0.37, -0.19, 0.01]}, "conductivity_mass_in_electron_masses": {"300 K": [1.6, 1.6, 1.7, 1.9], "600 K": [1.9, 1.9, 1.9, 2.1], "900 K": [2.3, 2.3, 2.3, 2.5]}, "seebeck_mass_in_electron_masses": {"300 K": [4.1, 4.1, 4.0, 2.9], "600 K": [3.2, 3.2, 3.1, 2.8], "900 K": [2.9, 2.9, 2.8, 2.7]}, "highest_power_factor_over_relaxation_time_1e10_W_per_m_K2_s": {"300 K": 17, "600 K": 28, "900 K": 37}, "doping_at_that_power_factor_per_cm3": {"300 K": 3e+20, "600 K": 6e+20, "900 K": 1e+21}, "seebeck_coefficient_at_that_power_factor_microvolt_per_K": {"300 K": 179, "600 K": 178, "900 K": 180}, "gap_of_these_bands_eV": 3.07}, "structure": {"origin_choice": 2, "cell": {"a": 7.737, "b": 10.449, "c": 19.828}, "sites": [["Sr", "16g", 0.125, 0.125, 0.2912], ["Sr", "16g", 0.125, 0.125, 0.4741], ["Mg", "8a", 0.125, 0.125, 0.125], ["Si", "16e", 0.4675, 0.125, 0.125], ["N", "16f", 0.125, 0.4979, 0.125], ["N", "32h", 0.0871, 0.3707, 0.4456]], "relaxed_in": "r²SCAN", "starting_structure": "a guess, made by putting other elements into another crystal's structure, and relaxing or resizing it with learned potentials"}, "ground_state": {"method": "r²SCAN", "program": "dft", "energy_above_hull_meV_per_atom": 0, "magnetic_order": "none"}, "notes_on_the_results": {"notes": ["The bands are r²SCAN's, corrected by a fit to HSE06's own levels at 36 k-points. Near the edges the fit misses a point that is left out of it by about 2 meV, on average.", "The bands have a gap of 3.07 eV, against a gap of 2.49 eV in r²SCAN with spin–orbit coupling.", "Within 0.3 eV of their top, the valence bands have maxima at a point near k = (0.47, 0, 0) (2 valleys) and at a point near k = (0.5, 0, 0) (2 valleys, 0.15 eV lower). Here k is in the reciprocal axes of the conventional cell. Valleys with a barrier of under 15 meV between them count as one. Where two bands cross, the interpolation can make the crossing look like a valley.", "The sums count the calculated bands' states within 1.2 eV of the band edges, with BoltzTraP2's limit on the Fermi function's argument (fd._FD_XMAX) set to 60. For the second set, our script finds the mean squared velocity at each energy in bins of 0.005 meV, on up to eight randomly shifted k-meshes.", "BoltzTraP2 interpolated the bands from 950 k-points that symmetry leaves distinct, and misses further points near the edges by about 1 meV. The crystal's lattice planes lie up to 9.9 Å apart, so each k-point near a band edge was put on a line of 16 across the zone, at right angles to those planes. As a check, the sums were repeated with lines of half as many, and with a Fourier series that is smoother from one line to the next, each time with other random shifts. That changes the given tables of Seebeck coefficients and conductivities by 1% or less, with a coefficient's size taken as at least 86 μV/K and at most 500.", "The values without an axis are for grains of all orientations side by side. It can conduct under 5% as well along b as it does at best, so the coefficient there is of little use.", "The highest power factor is sought among the dopings of 10¹⁷ to 10²¹ per cm³ that give the coefficient the carriers' own sign, and leave the Fermi level within 0.5 eV of the gap. At 900 K it is still rising at one of those limits."]}, "run_times": {"this_property": ["r²SCAN+SOC single point with band energies, 8 runs (26 atoms, 32 k-points): from 17 s (bands at 6 k-points) to 94 s (bands at 81 k-points) on 16 vCPUs (AMD EPYC), summing to 6.7 min.", "Gaussian-process model of a hybrid's correction to the bands, 3 runs: 2 s each on 4 vCPUs (Intel Xeon), summing to 6 s.", "HSE06+SOC single point with band energies, 4 runs (26 atoms, 15 k-points, light settings): from 72 s (bands at 6 k-points) to 88 s (bands at 9 k-points) on 32 vCPUs (AMD EPYC), summing to 5.5 min.", "r²SCAN+SOC single point with band energies, 8 runs (26 atoms, 32 k-points): from 70 s to 3.3 min (both of those: bands at 83 k-points) on 16 vCPUs (Intel Xeon), summing to 16 min.", "BoltzTraP2, band interpolation and Boltzmann transport, 3 runs (26 atoms, 18 bands): from 17 s (493 irreducible k-points) to 22 s (950 irreducible k-points) on 4 vCPUs (AMD EPYC), summing to 59 s.", "BoltzTraP2, band interpolation and search for valleys (26 atoms, 18 bands, 293 irreducible k-points): 3 s on 4 vCPUs (AMD EPYC).", "Together these used 9.1 vCPU-hours."]}}